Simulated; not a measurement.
{"formula": "La3Sb2Se", "space_group": "P-3m1", "property": "Mössbauer parameters", "of": {"nucleus": "121Sb"}, "method": {"name": "r²SCAN+rVV10", "program": "dft", "known_error": "In our tests its isomer shifts missed 16 measured ones by 0.5 mm/s on average, and its quadrupole couplings missed 83 measured ones of various elements, three of them Sb's, by 10% in the median."}, "notes": ["The parameters are for atoms at rest. Velocities are for the γ ray of 37.13 keV. The coupling is eQVzz, for the ground level's tabulated quadrupole moment Q of −543 mb (Stone, IAEA, INDC(NDS)-0833, 2021).", "The isomer shift is against InSb, from the density at the nucleus by a straight line that is fitted to the measured shifts of 16 sites. In our tests that line put InSb itself at +0.47 mm/s, and not at zero. How well it ranks similar crystals hasn't been tested.", "Spin–orbit coupling is left out, which can move the gradients at and beside Sb. In our tests it moved some heavy elements' by next to nothing, and Bi's in Bi₂Se₃ by over half."], "caution": "The crystal's structure or ground state is in some doubt; see the notes after the results.", "values": {"sites": {"Sb": {"isomer_shift_mm_per_s": 1.13, "quadrupole_coupling_mm_per_s": -0.55, "Vzz_1e21_V_per_m2": 1.25, "asymmetry": 0, "Vzz_axis": "along c"}}}, "structure": {"cell": {"a": 4.522, "c": 11.019}, "sites": [["La", "1a", 0, 0, 0], ["La", "2d", "1/3", "2/3", 0.3424], ["Sb", "2d", "1/3", "2/3", 0.8258], ["Se", "1b", 0, 0, 0.5]], "relaxed_in": "r²SCAN+rVV10", "starting_structure": "a calculated one from the Open Quantum Materials Database"}, "ground_state": {"method": "r²SCAN+rVV10", "program": "dft", "energy_above_hull_meV_per_atom": 6, "magnetic_order": "none"}, "notes_on_the_results": {"notes": ["By Löwdin's projections, Sb's valence shell holds 1.53 s and 3.89 p electrons, of which the p orbital along the axis of Vzz holds 1.30 electrons, and the two across it 1.30 each on average. These counts move charge from anions to cations, so they compare only between sites with like neighbours, and to about 0.03 electron. In our tests an imbalance of under 0.2 electron followed the gradient poorly. In a few test crystals an s electron was worth about −19 mm/s of shift, and a p electron +1.", "The remaining notes are on the crystal's structure and ground state.", "Another structure of this formula, one from Alexandria in space group Fddd, lies 6 meV per atom below the crystal."]}, "run_times": {"this_property": ["r²SCAN+rVV10 single point with electric field gradients, 2 runs (6 atoms): 14 s (1,125 k-points) and 17 s (1,944 k-points) on 16 vCPUs (AMD EPYC).", "r²SCAN+rVV10 single point (6 atoms, 605 k-points): 29 s on 4 vCPUs (AMD EPYC).", "Together these used 10 vCPU-minutes."]}}